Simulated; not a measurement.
{"formula": "RhPdCu", "space_group": "P4/nmm", "property": "optical response and colour of a metal", "method": {"name": "r²SCAN", "program": "dft", "known_error": "In our tests on 21 metals, its reflectance near 633 nm missed the measured one by 4 percentage points in the median, but by 19 to 28 in copper, TiN and AuAl₂, and in an earlier test by 38 in VN."}, "notes": ["The spectrum is that of independent particles, without local fields or spin–orbit coupling. The free electrons' damping isn't calculated, but taken as 0.1 eV. The transitions between bands are smeared by 0.1 eV, and their lifetimes, which would smooth peaks and dips, are left out.", "A reflectance is a flat surface's at normal incidence, and the colour is that of its mirror reflection in daylight. They and ε are means over polarisations. The film is free-standing and has that mean ε, and the sunlight is AM1.5G. The sphere is far smaller than the wavelength, and a value for a range is a mean over photon energy.", "r²SCAN puts the filled d bands of Cu too high, so any transitions from them begin too low, in a true metal by some tenths of an eV.", "The lowest plasmon is taken as the first energy at which ε₁ rises through zero with an ε₂ under 2, or under 5 if that zero is sharp."], "values": {"unscreened_plasma_energy_of_free_electrons_eV": 5.25, "least_unscreened_plasma_energy_over_polarisations_eV": 4.55, "polarisation_of_plasmon_and_onset": "across c", "lowest_plasmon_eV": null, "interband_onset_eV": null, "reflectance_percent": {"450 nm": 68, "550 nm": 71, "633 nm": 73, "650 nm": 74}, "permittivity_at_633_nm": {"ε1": -18, "ε2": 23}, "interband_ε2": {"0.5 eV": 153, "0.75 eV": 121, "1 eV": 65, "1.25 eV": 38, "1.5 eV": 34, "2 eV": 22, "3 eV": 11, "5 eV": 5.3}, "plasmonic_quality_−ε1/ε2_at_633_nm": 0.79, "colour_CIELAB": {"L*": 87, "a*": 0, "b*": 2, "C*": 3}, "sunlight_absorbed_by_an_opaque_piece_percent": 25, "daylight_through_a_10_nm_film_percent": 18, "width_of_hyperbolic_range_eV": 0.0, "absorption_of_a_small_sphere_in_water_um2_per_um3": {"400 to 700 nm": 13, "700 to 1350 nm": 2.6}, "mean_interband_ε2_from_800_to_2500_nm": 79}, "structure": {"origin_choice": 2, "cell": {"a": 2.711, "c": 10.984}, "sites": [["Rh", "2c", 0.25, 0.25, 0.0819], ["Pd", "2c", 0.25, 0.25, 0.4071], ["Cu", "2c", 0.25, 0.25, 0.7552]], "relaxed_in": "r²SCAN", "starting_structure": "a calculated one from the Alexandria database"}, "ground_state": {"method": "r²SCAN", "program": "dft", "energy_above_hull_meV_per_atom": 77, "magnetic_order": "none"}, "notes_on_the_results": {"notes": ["The free electrons' plasma energy is 5.25 eV (5.6 across c and 4.6 along c). The plasmon is given for light polarised across c, where the crystal conducts best. That polarisation's ε₁ first rises through zero at 8.17 eV, but with an ε₂ of 2.1 that is too damped to count as a plasmon. With such a loss a zero counts only if its width is under a fifth of its energy, and this one's width is 5.37 eV. That polarisation has no plasmon up to 24 eV.", "For light polarised across c, the ε₂ of the transitions between bands is already over 1 at 0.3 eV, the lowest energy that is looked at, so no onset is given.", "At 633 nm, depending on the polarisation, it reflects 76% across c and 67% along c, a contrast of 9 points.", "The absorption of a small sphere of it in water has no strong, clear peak between 0.5 and 5 eV, but rises to 101 μm² per μm³ by 5 eV. The sphere's plasmon needs ε₁ near −3.5 and a small ε₂."]}, "run_times": {"this_property": ["r²SCAN single point with independent-particle optics (6 atoms, 726 k-points, 363-point k-mesh for the optics, 102 bands, k·p interpolation between the k-points): 68 s on 4 vCPUs (AMD EPYC)."]}}